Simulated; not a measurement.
{"formula": "Ca12Al14O33", "space_group": "I-4", "property": "relaxed structure and ground state", "method": {"name": "HSEsol", "program": "dft", "in_general": "The crystal is relaxed with density functional theory in a plane-wave PAW code, using HSEsol, a hybrid of PBEsol with a quarter of exact exchange at short range, with spin. DFT starts from a learned potential's guess (PET-MAD or PET-OMat) where that lies near the starting structure, and from the starting structure too where the guess goes far. A few collinear magnetic orders are tried wherever a moment survives, and the relaxation keeps the starting symmetry unless such an order lowers it. All this is at 0 K, for perfectly ordered crystals, without zero-point energy, spin–orbit coupling, a Hubbard U or long-range dispersion forces. Here r²SCAN relaxes each crystal first and searches its magnetic orders. HSEsol then relaxes it again on a coarser k-mesh, and its energy is corrected to the usual mesh by the change that r²SCAN shows between the two. In HSE06, where we tested it, that leaves an error of about 2 meV per atom in an insulator, and up to 20 in a metal. Where both functionals give a crystal no moments and a gap of over 0.15 eV, and r²SCAN shows that the coarser mesh displaces its structure, that is corrected in the same way.", "caveats": ["HSEsol keeps HSE06's screening length, which HSE06's authors chose partly by its agreement with 13 solids' measured band gaps, and this crystal may have been among them.", "The real crystal has an extra oxide ion in a sixth of its cages, at random. This is an ordered model of it."]}, "values": {"volume_Å3_per_atom": 14.25, "density_g_per_cm3": 2.74, "formation_energy_eV_per_atom": -3.206, "band_gap_eV": 3.27, "least_direct_gap_eV": 3.27, "magnetic_order": "none"}, "structure": {"cell": {"a": 11.924, "c": 11.827}, "sites": [["Ca", "4e", 0, 0, 0.3216], ["Ca", "4f", 0, 0.5, 0.5139], ["Ca", "8g", 0.1118, 0.247, 0.1229], ["Ca", "8g", 0.1349, 0.7541, 0.6233], ["Al", "2a", 0, 0, 0], ["Al", "2c", 0, 0.5, 0.25], ["Al", "8g", 0.0166, 0.7692, 0.8568], ["Al", "8g", 0.0181, 0.7305, 0.3927], ["Al", "8g", 0.1259, 0.2503, 0.6257], ["O", "2b", 0, 0, 0.5], ["O", "8g", 0.035, 0.1914, 0.7231], ["O", "8g", 0.0369, 0.3087, 0.5254], ["O", "8g", 0.0584, 0.5971, 0.3413], ["O", "8g", 0.0602, 0.8933, 0.9208], ["O", "8g", 0.0675, 0.3182, 0.9366], ["O", "8g", 0.0694, 0.1937, 0.3069], ["O", "8g", 0.1476, 0.7117, 0.8155], ["O", "8g", 0.1537, 0.7793, 0.4279]], "relaxed_in": "HSEsol", "starting_structure": "a calculated one from the Alexandria database", "before_relaxation": {"space_group": "I-4", "cell": {"a": 12.117, "c": 12.015}, "sites": [["Ca", "4e", 0, 0, 0.3227], ["Ca", "4f", 0, 0.5, 0.5141], ["Ca", "8g", 0.1116, 0.2468, 0.1232], ["Ca", "8g", 0.1354, 0.7535, 0.6234], ["Al", "2a", 0, 0, 0], ["Al", "2c", 0, 0.5, 0.25], ["Al", "8g", 0.0167, 0.7694, 0.857], ["Al", "8g", 0.0179, 0.7304, 0.3927], ["Al", "8g", 0.1258, 0.2504, 0.6257], ["O", "2b", 0, 0, 0.5], ["O", "8g", 0.0352, 0.1921, 0.7234], ["O", "8g", 0.037, 0.3082, 0.5253], ["O", "8g", 0.0578, 0.5972, 0.3412], ["O", "8g", 0.0599, 0.8933, 0.9209], ["O", "8g", 0.0672, 0.3179, 0.9366], ["O", "8g", 0.0697, 0.1941, 0.3074], ["O", "8g", 0.1475, 0.7116, 0.8161], ["O", "8g", 0.1533, 0.7797, 0.4272]]}}, "notes_on_the_results": {"notes": ["Relaxed Ca₁₂Al₁₄O₃₃: space group I-4, 59 atoms in the primitive cell, 14.25 Å³ per atom, 2.74 g/cm³", "Neighbours: Ca1 has 5 O (1 at 2.11, 2 at 2.38 and 2 at 2.46 Å) [distorted CaO₅ square pyramid; 2 more O at 3.22 Å]. Ca2, Ca3 and Ca4 have 6 O at 2.29 to 2.52 Å [distorted CaO₆ trigonal prism]. Al1, Al2, Al3, Al4 and Al5 have 4 O at 1.71 to 1.78 Å [AlO₄ tetrahedron, angles 97 to 122°]. O1 has 2 Ca at 2.11 Å (180° apart). O2, O3, O4, O8 and O9 have 2 Al at 1.73 to 1.78 Å (135 to 137° apart) and 2 Ca at 2.33 to 2.52 Å. O5 has 2 Al at 1.74 Å (137° apart) and 1 Ca at 2.29 Å. O6 and O7 have 1 Al at 1.71 to 1.73 Å and 3 Ca at 2.32 to 2.46 Å. The shortest Ca–Al distance is 3.07 Å, Al–Al 3.23 Å and Ca–Ca 3.41 Å.", "Formation energy: −3.206 eV per atom, from fcc Ca (space group Fm-3m), fcc Al (space group Fm-3m) and O₂ molecules.", "Magnetism: no moments.", "r²SCAN had relaxed the crystal to 14.53 Å³ per atom.", "Band gap (HSEsol): 3.27 eV, direct, at Γ. On this structure r²SCAN's gap is 2.37 eV, and direct."]}, "run_times": {"this_calculation": ["The learned potential PET-MAD, first guess at the structure, which DFT may not use (59 atoms): 22 s on 4 vCPUs (AMD EPYC).", "r²SCAN single point, 3 runs (59 atoms): from 22 s (4×4×4 k-mesh) to 24 s (45 k-points) on 16 vCPUs (AMD EPYC), summing to 69 s.", "r²SCAN single point (59 atoms, 2×2×2 k-mesh): 18 s on 4 vCPUs (AMD EPYC).", "r²SCAN relaxation (59 atoms, 16 k-points, 5 steps): 20 s on 16 vCPUs (AMD EPYC).", "HSEsol relaxation (59 atoms, 2×2×2 k-mesh, 5 steps): 5.5 min on 32 vCPUs (AMD EPYC).", "r²SCAN single point with band energies, 2 runs (59 atoms, 16 k-points): 12 s (bands at 3 k-points) and 26 s (bands at 14 k-points) on 16 vCPUs (AMD EPYC).", "HSEsol single point (59 atoms, 16 k-points): 5.7 min on 32 vCPUs (Intel Xeon).", "Together these used 6.6 vCPU-hours."]}}